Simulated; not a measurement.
{"formula": "Co2CuGa3", "space_group": "P4/mmm", "property": "electric field gradients and quadrupole couplings", "method": {"name": "r²SCAN", "program": "dft", "known_error": "In our tests on 74 crystals, none a known magnet or with a U, 83 quadrupole couplings lay typically 10% from the measured ones, but small ones can be far off, and in four salts with nearly degenerate d orbitals Fe's Mössbauer splittings were mostly 1.6 to 3 times too large."}, "notes": ["The gradients are for atoms at rest. Vzz is the tensor's principal value of largest size. A coupling is the size of eQVzz/h, for the isotope's tabulated quadrupole moment Q (Stone, IAEA, INDC(NDS)-0833, 2021). A site's number counts its element's sites in the structure's order.", "The gradients are those of the magnetic state, whose order, uneven filling of the orbitals or slight distortion can give a site a gradient or an asymmetry that the structure's symmetry forbids. Where it makes a site's atoms differ, the largest is given. An NQR line leaves out the hyperfine field of that order, which would split it.", "The remaining notes are on the crystal's structure and ground state.", "r²SCAN puts the magnetic metals Cr, Fe and Co too low in energy beside many of their compounds, so one that has been made can seem unstable, most of all where that element is among its competing phases.", "r²SCAN can give a metal moments that are too large, or that the real one lacks, and can choose the wrong order."], "caution": "Some of these results are doubtful; see the notes after them.", "structure": {"cell": {"a": 2.871, "c": 8.846}, "sites": [["Co", "2g", 0, 0, 0.3379], ["Cu", "1a", 0, 0, 0], ["Ga", "1d", 0.5, 0.5, 0.5], ["Ga", "2h", 0.5, 0.5, 0.1801]], "relaxed_in": "r²SCAN", "starting_structure": "a calculated one from the Alexandria database"}, "values": {"sites": {"Co": {"Vzz_1e21_V_per_m2": -1.01, "asymmetry": 0.0, "isotope": "59Co", "quadrupole_coupling_size_MHz": 10.2, "highest_NQR_line_MHz": 2.19}, "Cu": {"Vzz_1e21_V_per_m2": -1.0, "asymmetry": 0.0, "Vzz_axis": "along c", "isotope": "63Cu", "quadrupole_coupling_size_MHz": 5.3, "highest_NQR_line_MHz": 2.65}, "Ga1": {"Vzz_1e21_V_per_m2": 1.02, "asymmetry": 0.0, "isotope": "69Ga", "quadrupole_coupling_size_MHz": 4.22, "highest_NQR_line_MHz": 2.11}, "Ga2": {"Vzz_1e21_V_per_m2": 0.48, "asymmetry": 0.0, "isotope": "69Ga", "quadrupole_coupling_size_MHz": 1.98, "highest_NQR_line_MHz": 0.989}}}, "ground_state": {"method": "r²SCAN", "program": "dft", "energy_above_hull_meV_per_atom": 58, "magnetic_order": "antiferromagnetic"}, "notes_on_the_results": {"notes": ["By Löwdin's projections, Cu's d orbitals hold 9.71 electrons, and dxy + dx²−y² − (dxz + dyz)/2 − dz² is 0.00, with z along the axis of Vzz. These counts move charge from anions to cations, so they compare only between sites with like neighbours, and to about 0.03 electron. A positive imbalance makes Vzz more positive, but uneven p orbitals, which aren't counted, often outweigh it.", "At Co, Ga1 and Ga2, a coarser mesh of k-points may change the gradient by up to a quarter, or by 0.04 × 10²¹ V/m² where it is small.", "The remaining notes are on the crystal's structure and ground state.", "Against the structure on which the magnetic orders were first compared, the lowest one's relaxation strains the crystal by up to 3.4% and shifts atoms by up to 0.04 Å."]}, "run_times": {"this_property": ["r²SCAN single point with electric field gradients, 2 runs (6 atoms, spin-polarised): 49 s (2,420 k-points) and 1.9 min (5,292 k-points) on 16 vCPUs (AMD EPYC).", "r²SCAN single point (6 atoms, 1,152 k-points, spin-polarised): 86 s on 4 vCPUs (AMD EPYC).", "Together these used 50 vCPU-minutes."]}}